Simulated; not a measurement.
{"formula": "BaS", "space_group": "Fm-3m", "property": "dielectric response", "method": {"name": "r²SCAN perturbation theory for the field, and r²SCAN+rVV10 finite displacements for the vibrations, at 0 K", "program": "dft", "known_error": "In our tests against measurements, in r²SCAN, electronic permittivities of main-group and closed-shell compounds were typically 4% too high (65 crystals), and static ones under 20 were 4% off (85, mostly measured at room temperature)."}, "notes": ["The indices and the reflectance, at normal incidence, hold well below the gap and above the vibrations, and the polarisability is by Clausius and Mossotti's relation.", "The listed frequencies are harmonic, at Γ and transverse, with each degenerate set given once. Stability away from Γ wasn't calculated.", "The remaining notes are on the crystal's structure and ground state.", "The gap in r²SCAN+rVV10 is typically 20 to 30% too narrow, by our tests."], "structure": {"cell": {"a": 6.392}, "sites": [["Ba", "4a", 0, 0, 0], ["S", "4b", 0.5, 0.5, 0.5]], "relaxed_in": "r²SCAN+rVV10", "starting_structure": "a measured one from the Crystallography Open Database"}, "values": {"static_permittivity": 12.6, "electronic_permittivity": 4.41, "ionic_permittivity": 8.2, "refractive_index": 2.1, "principal_refractive_indices": [2.1, 2.1, 2.1], "birefringence": 0.0, "reflectance_below_the_gap": 0.126, "electronic_polarisability_Å3_per_formula_unit": 8.29, "static_permittivity_tensor": [[12.6, 0, 0], [0, 12.6, 0], [0, 0, 12.6]], "electronic_permittivity_tensor": [[4.41, 0, 0], [0, 4.41, 0], [0, 0, 4.41]], "born_charges_e": [{"site": "Ba", "mean": 2.56}, {"site": "S", "mean": -2.56}], "infrared_active_frequencies_cm-1": [152], "permittivity_that_each_adds": [8.2], "other_optical_frequencies_cm-1": [], "highest_polar_longitudinal_frequency_cm-1": 258}, "measured": ["The measured highest infrared-active phonon that isn't an LO mode is 150 cm⁻¹, by infrared reflection, on a single crystal (quoted by Rakesh Roshan et al., arXiv:2110.13857, 2021).", "A measured frequency includes anharmonicity, which a harmonic one leaves out, and a mode that the measurement doesn't see can lie higher.", "Measured: electronic permittivity 4.5 (rock-salt).", "Measured: electronic permittivity 4.64 (rock-salt).", "Measured: highest zone-centre phonon 150 cm⁻¹ (infrared reflection TO mode).", "Measured: refractive index 2.16 (at 590 nm).", "Measured: refractive index 2.155 (at 589 nm, 298 K).", "Measured: refractive index 2.155 (B1, rock salt, at 589 nm).", "Measured: static permittivity 11.3.", "Measured: zone-centre LO phonon 246 cm⁻¹.", "Measured: zone-centre LO phonon 230 cm⁻¹ (NaCl type)."], "ground_state": {"method": "r²SCAN+rVV10", "program": "dft", "energy_above_hull_meV_per_atom": 0, "magnetic_order": "none"}, "notes_on_the_results": {"notes": ["The ions' part of the static permittivity comes from the vibration at 152 cm⁻¹, whose kinetic energy is 81% S and 19% Ba.", "The structure's symmetry forbids piezoelectricity."]}, "run_times": {"this_property": ["r²SCAN+rVV10 finite-difference Γ-point phonons with their ground state (2 atoms, 6×6×6 k-mesh): 12 s on 4 vCPUs (Intel Xeon).", "r²SCAN DFPT permittivity and Born charges with their ground state (2 atoms, 6×6×6 k-mesh, 6×6×6 k-mesh for the field's response in a reduced basis): 13 s on 4 vCPUs (Intel Xeon).", "Together these used 1.7 vCPU-minutes."]}}